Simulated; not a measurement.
{"formula": "Y2Ni3", "space_group": "Cmce", "property": "optical response and colour of a metal", "method": {"name": "r²SCAN", "program": "dft", "known_error": "In our tests on 21 metals, its reflectance near 633 nm missed the measured one by 4 percentage points in the median, but by 19 to 28 in copper, TiN and AuAl₂, and in an earlier test by 38 in VN."}, "notes": ["The spectrum is that of independent particles, without local fields or spin–orbit coupling. The free electrons' damping isn't calculated, but taken as 0.1 eV. The transitions between bands are smeared by 0.1 eV, and their lifetimes, which would smooth peaks and dips, are left out.", "A reflectance is a flat surface's at normal incidence, and the colour is that of its mirror reflection in daylight. They and ε are means over polarisations. The film is free-standing and has that mean ε, and the sunlight is AM1.5G. The sphere is far smaller than the wavelength, and a value for a range is a mean over photon energy.", "The lowest plasmon is taken as the first energy at which ε₁ rises through zero with an ε₂ under 2, or under 5 if that zero is sharp. The strongest peak of energy loss can lie far higher. Over 8 eV ε₁ often grazes zero, so the plasmon can be many eV wide, and another zero could have counted. Its energy hasn't been tested against measurement."], "structure": {"cell": {"a": 5.092, "b": 9.053, "c": 7.507}, "sites": [["Y", "8f", 0, 0.1598, 0.4032], ["Ni", "4a", 0, 0, 0], ["Ni", "8e", 0.25, 0.4074, 0.25]], "relaxed_in": "r²SCAN", "starting_structure": "a calculated one, made by putting other elements into a structure from the Materials Project or the Crystallography Open Database and relaxing it with the learned potential PET-OMat"}, "values": {"unscreened_plasma_energy_of_free_electrons_eV": 2.67, "least_unscreened_plasma_energy_over_polarisations_eV": 2.53, "polarisation_of_plasmon_and_onset": "along c", "lowest_plasmon_eV": 12.83, "interband_onset_eV": null, "reflectance_percent": {"450 nm": 55, "550 nm": 61, "633 nm": 61, "650 nm": 61}, "permittivity_at_633_nm": {"ε1": -4.2, "ε2": 25}, "interband_ε2": {"0.5 eV": 70, "0.75 eV": 48, "1 eV": 40, "1.25 eV": 32, "1.5 eV": 30, "2 eV": 25, "3 eV": 12, "5 eV": 5.5}, "plasmonic_quality_−ε1/ε2_at_633_nm": 0.17, "colour_CIELAB": {"L*": 82, "a*": -1, "b*": 5, "C*": 5}, "sunlight_absorbed_by_an_opaque_piece_percent": 39, "daylight_through_a_10_nm_film_percent": 21, "width_of_hyperbolic_range_eV": 0.0, "absorption_of_a_small_sphere_in_water_um2_per_um3": {"400 to 700 nm": 16, "700 to 1350 nm": 4.4}, "mean_interband_ε2_from_800_to_2500_nm": 42}, "ground_state": {"method": "r²SCAN", "program": "dft", "energy_above_hull_meV_per_atom": 13, "magnetic_order": "none"}, "notes_on_the_results": {"notes": ["The free electrons' plasma energy is 2.67 eV (2.5 along a, 2.6 along b and 2.8 along c). The plasmon is given for light polarised along c, where the crystal conducts best. That polarisation's ε₁ first rises through zero at 0.61 eV, but with an ε₂ of 61 that is too damped to count as a plasmon. The lowest zero that is sharp, or has little loss, is the plasmon at 12.83 eV.", "For light polarised along c, the ε₂ of the transitions between bands is already over 1 at 0.3 eV, the lowest energy that is looked at, so no onset is given. A clear window, in which it stays under 1 just above the plasmon, is looked for only where the plasmon lies under 5 eV.", "At 633 nm, by axis, ε is −4.3 + 25i along a, 1.9 + 29i along b and −10 + 22i along c. Depending on the polarisation, it reflects 61% along a, 58% along b and 65% along c, a contrast of 7 points.", "The absorption of a small sphere of it in water has no strong, clear peak between 0.5 and 5 eV, but rises to 95 μm² per μm³ by 5 eV. The sphere's plasmon needs ε₁ near −3.5 and a small ε₂.", "From 1.17 eV to 2.00 eV, ε₁ is negative for one polarisation and positive for another, and that is the widest of several such stretches. But to count as hyperbolic it has to be larger in size than ε₂ in both, and no such range is 0.05 eV wide. Within that stretch it comes nearest at 1.73 eV, where ε is −4.8 + 30i along a, 9.2 + 26i along b and −9.9 + 27i along c."]}, "run_times": {"this_property": ["r²SCAN single point with independent-particle optics (10 atoms, 400 k-points, 200-point k-mesh for the optics, 179 bands, k·p interpolation between the k-points): 1.9 min on 4 vCPUs (AMD EPYC)."]}}